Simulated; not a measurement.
{"formula": "Ca2VO4", "space_group": "I-42d", "property": "phonon spectrum", "method": {"name": "harmonic phonons by finite displacements in r²SCAN+U", "program": "The DFT code for the forces and phonopy 4.13 for the interpolation, with our own scripts for the force constants and sums", "known_error": "In our tests of r²SCAN on magnetic insulators, mostly with a U, the highest optical frequency at Γ, without any longitudinal shift, was typically 1% from the measured one and at worst 35% (17 crystals), and the entropy, which lacks the spins' part, up to 22% too low (4)."}, "notes": ["The force constants are from frozen waves at 4 distinct wavevectors, on a superlattice that is at least 12 Å across.", "The LO–TO splitting is from Born charges and ε∞ found by perturbation theory with PBEsol+U, on the crystal as relaxed in PBEsol+U, with a U of 2.4 eV on V, so the longitudinal modes and the highest frequency are less sure than the rest.", "The optical frequencies at Γ are without the shift of the longitudinal modes.", "The sums over the modes are given whether or not the crystal survives to each temperature, and leave out anharmonicity, thermal expansion and the spins' part.", "An instability between the calculated wavevectors could be missed, as could a weak one to a uniform strain.", "The Debye temperature is that of a Debye spectrum with the same mean frequency, and can lie far from the usual one, which rests on the sound waves.", "The dispersion's lines are in the reciprocal axes of the conventional cell, and run from Γ up to the wave that doubles the primitive cell. A point with * is interpolated, which is least sure for the lowest branches, and can make a real mode imaginary. At ζ = 0 the longitudinal modes have their shift for that direction.", "Wavevectors q are in the reciprocal axes of the conventional cell.", "The remaining notes are on the crystal's structure and ground state.", "r²SCAN+U can choose the wrong magnetic order, or give one to a crystal that really has none.", "A U can give moments to a compound with one d electron that really has none, as it does the metal SrVO₃, and VO₂, whose ions really pair."], "caution": "The crystal's structure or ground state is in some doubt; see the notes after the results.", "values": {"has_imaginary_modes": false, "highest_frequency_cm-1": 787, "optical_frequencies_at_gamma_cm-1": [81, 131, 131, 136, 167, 182, 183, 183, 187, 194, 194, 218, 244, 250, 250, 259, 266, 287, 307, 307, 331, 331, 344, 348, 367, 401, 401, 404, 463, 463, 472, 607, 614, 674, 674, 681, 681, 737, 743], "highest_longitudinal_frequency_at_gamma_cm-1": 787, "frequencies_at_zone_boundary_cm-1": {"q = (1/2, 0, 1/2)": [67, 82, 87, 111, 140, 147, 157, 165, 187, 190, 209, 210, 222, 226, 230, 235, 239, 247, 270, 278, 290, 293, 298, 309, 320, 330, 362, 362, 403, 405, 436, 449, 466, 477, 600, 621, 676, 679, 700, 741, 749, 759], "q = (1/2, 1/2, 0)": [80, 80, 98, 98, 138, 138, 145, 145, 182, 182, 198, 198, 220, 220, 244, 244, 249, 249, 276, 276, 285, 285, 302, 302, 338, 338, 353, 353, 421, 421, 428, 428, 466, 466, 618, 618, 668, 668, 735, 735, 762, 762], "q = (0, 0, 1)": [94, 94, 142, 142, 146, 146, 152, 152, 175, 175, 221, 221, 226, 226, 227, 227, 248, 248, 278, 278, 287, 287, 300, 300, 326, 326, 378, 378, 404, 404, 428, 428, 449, 449, 650, 650, 657, 657, 742, 742, 745, 745]}, "dispersion_cm-1": {"(ζ, 0, 0)": {"ζ = 0": [0, 0, 0, 81, 131, 132, 136, 167, 182, 183, 186, 187, 194, 210, 218, 244, 250, 250, 259, 266, 287, 307, 312, 331, 344, 348, 367, 370, 401, 404, 436, 463, 469, 472, 607, 614, 674, 681, 681, 737, 743, 787], "ζ = 1/2*": [65, 77, 99, 115, 125, 142, 147, 149, 186, 187, 202, 203, 219, 221, 230, 235, 249, 252, 255, 267, 275, 301, 307, 324, 326, 345, 360, 368, 404, 415, 433, 445, 455, 468, 615, 625, 668, 675, 718, 743, 745, 770], "ζ = 1": [94, 94, 142, 142, 146, 146, 152, 152, 175, 175, 221, 221, 226, 226, 227, 227, 248, 248, 278, 278, 287, 287, 300, 300, 326, 326, 378, 378, 404, 404, 428, 428, 449, 449, 650, 650, 657, 657, 742, 742, 745, 745]}, "(ζ, ζ, 0)": {"ζ = 0": [0, 0, 0, 81, 131, 132, 136, 167, 182, 183, 186, 187, 194, 210, 218, 244, 250, 250, 259, 266, 287, 307, 312, 331, 344, 348, 367, 370, 401, 404, 436, 463, 469, 472, 607, 614, 674, 681, 681, 737, 743, 787], "ζ = 1/4*": [40, 53, 83, 97, 116, 142, 150, 155, 173, 184, 193, 194, 210, 219, 230, 239, 250, 251, 253, 275, 278, 303, 311, 327, 340, 345, 355, 364, 408, 408, 437, 447, 466, 470, 607, 618, 672, 675, 707, 743, 743, 781], "ζ = 1/2": [80, 80, 98, 98, 138, 138, 145, 145, 182, 182, 198, 198, 220, 220, 244, 244, 249, 249, 276, 276, 285, 285, 302, 302, 338, 338, 353, 353, 421, 421, 428, 428, 466, 466, 618, 618, 668, 668, 735, 735, 762, 762]}, "(0, 0, ζ)": {"ζ = 0": [0, 0, 0, 81, 131, 131, 138, 167, 182, 183, 183, 187, 194, 194, 233, 244, 250, 250, 259, 287, 307, 307, 331, 331, 344, 346, 348, 367, 401, 401, 415, 463, 463, 472, 607, 674, 674, 681, 681, 716, 737, 743], "ζ = 1/2*": [73, 73, 81, 138, 142, 142, 158, 178, 178, 178, 199, 208, 208, 224, 230, 230, 235, 251, 259, 290, 295, 295, 308, 308, 324, 339, 369, 381, 401, 401, 418, 456, 456, 463, 594, 666, 666, 703, 707, 707, 742, 746], "ζ = 1": [94, 94, 142, 142, 146, 146, 152, 152, 175, 175, 221, 221, 226, 226, 227, 227, 248, 248, 278, 278, 287, 287, 300, 300, 326, 326, 378, 378, 404, 404, 428, 428, 449, 449, 650, 650, 657, 657, 742, 742, 745, 745]}}, "density_of_states": {"bin_width_cm-1": 40, "percent_of_modes": [0, 3, 6, 8, 9, 11, 11, 9, 7, 2, 8, 7, 0, 0, 1, 4, 5, 1, 7, 1]}, "mean_frequency_cm-1": 343, "mean_frequency_by_element_cm-1": {"Ca": 224, "V": 339, "O": 404}, "debye_temperature_of_the_mean_frequency_K": 658, "widest_gap_cm-1": 115, "branch_groups": [{"branches": 28, "range_cm-1": [0, 382], "kinetic_energy_percent": {"O": 45, "Ca": 41, "V": 14}}, {"branches": 6, "range_cm-1": [401, 479], "kinetic_energy_percent": {"O": 86}}, {"branches": 8, "range_cm-1": [594, 787], "kinetic_energy_percent": {"O": 77, "V": 21}}], "zero_point_energy_meV_per_atom": 63.8, "vibrational_free_energy_meV_per_atom": {"50 K": 64, "100 K": 62, "200 K": 53, "298 K": 36, "600 K": -52, "1000 K": -225}, "vibrational_entropy_J_per_K_mol_atoms": {"50 K": 1.1, "100 K": 4.6, "200 K": 13.0, "298 K": 20.0, "600 K": 35.2, "1000 K": 47.3}, "isochoric_heat_capacity_J_per_K_mol_atoms": {"50 K": 2.6, "100 K": 8.2, "200 K": 15.8, "298 K": 19.5, "600 K": 23.2, "1000 K": 24.3}, "isochoric_specific_heat_at_298_K_J_per_g_K": 0.699, "mean_on_site_force_constant_N_per_m": {"Ca": 140, "V": 515, "O": 191}, "rms_displacement_along_one_axis_at_298_K_Å": {"Ca": 0.09, "V": 0.086, "O": 0.098}, "rms_displacement_along_one_axis_at_0_K_Å": {"Ca": 0.048, "V": 0.042, "O": 0.06}, "rms_displacement_by_axis_at_298_K_Å": {"Ca": {"c": 0.087, "perpendicular to c": 0.092}, "V": {"c": 0.097, "perpendicular to c": 0.08}, "O": {"c": 0.102, "perpendicular to c": 0.096}}}, "structure": {"cell": {"a": 7.751, "c": 6.94}, "sites": [["Ca", "8d", 0.2878, 0.25, 0.125], ["V", "4a", 0, 0, 0], ["O", "16e", 0.0411, 0.2053, 0.888]], "relaxed_in": "r²SCAN+U (U = 1 eV on V)", "starting_structure": "a calculated one from the Alexandria database"}, "ground_state": {"method": "r²SCAN+U", "program": "dft", "energy_above_hull_meV_per_atom": 56, "magnetic_order": "antiferromagnetic"}, "notes_on_the_results": {"notes": ["The zone's boundary is listed only where a wave doubles the cell. The softest mode there has 41% of its kinetic energy on V, 35% on Ca and 23% on O. Ca moves furthest.", "The forces are those of its calculated antiferromagnetic order at 0 K.", "The remaining notes are on the crystal's structure and ground state.", "Another structure of this formula, one built by analogy with a form of Ca₂MnO₄, in space group I4_1/acd, lies 44 meV per atom below the crystal."]}, "run_times": {"this_property": ["r²SCAN+U single point (14 atoms, 128 k-points, spin-polarised): 47 s on 4 vCPUs (AMD EPYC).", "r²SCAN+U single point, 50 runs (spin-polarised): from 24 s (14 atoms, 128 k-points) to 66 s (28 atoms, 64 k-points) on 16 vCPUs (AMD EPYC), summing to 40 min.", "PBEsol+U single point, 5 runs (14 atoms, spin-polarised): from 7 s (3×3×3 k-mesh, light settings) to 29 s (192 k-points) on 4 vCPUs, summing to 74 s.", "PBEsol+U search for the lowest filling of the orbitals, 2 runs (14 atoms, 3×3×3 k-mesh, spin-polarised, light settings): 7 to 34 s each on 4 vCPUs (AMD EPYC).", "PBEsol+U relaxation (14 atoms, 45 k-points, spin-polarised, 6 steps): 24 s on 4 vCPUs (AMD EPYC).", "PBEsol+U single point with band energies (14 atoms, 192 k-points, bands at 42 k-points, spin-polarised): 17 s on 16 vCPUs (AMD EPYC).", "PBEsol+U single point with band energies (14 atoms, 192 k-points, bands at 3 k-points, spin-polarised): 25 s on 4 vCPUs (AMD EPYC).", "PBEsol+U DFPT permittivity and Born charges with their ground state (14 atoms, 5×5×5 k-mesh, 6×6×6 k-mesh for the field's response in a reduced basis, 8×8×8 k-mesh for the sum of the electric susceptibility, spin-polarised): 3.0 min on 16 vCPUs (AMD EPYC).", "phonopy, phonon spectrum and thermal properties from given force constants (14 atoms): 2 s on 4 vCPUs (AMD EPYC).", "phonopy, phonon density of states from given force constants (14 atoms): 2 s on 4 vCPUs (AMD EPYC).", "phonopy, phonon dispersion from given force constants (14 atoms): 1 s on 4 vCPUs (AMD EPYC).", "Together these used 12 vCPU-hours."]}}